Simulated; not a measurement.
{"formula": "C12H8F2N2O2", "space_group": "P-1", "property": "band gap", "method": {"name": "HSE06, without phonons or spin–orbit coupling, but for the values that name the coupling", "program": "dft", "known_error": ""}, "notes": ["HSE06's band edges were sought on its k-mesh, at points where the ground state's bands lie at or near their edges, and where its own levels pointed to a narrower gap. So a place that symmetry doesn't fix is usually taken from those bands, and is only rough.", "Coordinates of k are in the reciprocal axes of the conventional cell."], "values": {"band_gap_eV": 3.0, "gap_type": "indirect, but nearly direct", "valence_top_at": "zone-boundary point k = (0.5, −0.5, 0.5)", "conduction_bottom_at": "near k = (0.37, 0.06, −0.32)", "least_direct_gap_eV": 3.02, "least_direct_gap_at": "zone-boundary point k = (0.5, 0, −0.5)", "band_gap_with_spin_orbit_eV": 3.0}, "structure": {"cell": {"a": 4.199, "b": 9.289, "c": 13.36, "alpha": 105.95, "beta": 88.82, "gamma": 96.74}, "sites": [["C", "2i", 0.0483, 0.427, 0.195], ["C", "2i", 0.0489, 0.8364, 0.892], ["C", "2i", 0.1042, 0.2792, 0.1889], ["C", "2i", 0.1502, 0.5415, 0.8753], ["C", "2i", 0.2238, 0.6927, 0.5705], ["C", "2i", 0.2427, 0.8021, 0.9632], ["C", "2i", 0.2965, 0.6549, 0.9564], ["C", "2i", 0.3031, 0.97, 0.6071], ["C", "2i", 0.3684, 0.8838, 0.2509], ["C", "2i", 0.378, 0.84, 0.6297], ["C", "2i", 0.4041, 0.1412, 0.2857], ["C", "2i", 0.4327, 0.1108, 0.666], ["H", "2i", 0.014, 0.9514, 0.8974], ["H", "2i", 0.0862, 0.4101, 0.5348], ["H", "2i", 0.1391, 0.9574, 0.5432], ["H", "2i", 0.2667, 0.7763, 0.2004], ["H", "2i", 0.3564, 0.8926, 0.026], ["H", "2i", 0.376, 0.2131, 0.6501], ["H", "2i", 0.4171, 0.3639, 0.3122], ["H", "2i", 0.4539, 0.6287, 0.0104], ["O", "2i", 0.0167, 0.6954, 0.4985], ["O", "2i", 0.2782, 0.5724, 0.5872], ["N", "2i", 0.2872, 0.0048, 0.2271], ["N", "2i", 0.3094, 0.2656, 0.2649], ["F", "2i", 0.1933, 0.5414, 0.2716], ["F", "2i", 0.2008, 0.3968, 0.8618]], "relaxed_in": "r²SCAN+rVV10", "starting_structure": "a measured one from the Crystallography Open Database"}, "ground_state": {"method": "r²SCAN+rVV10", "program": "dft", "energy_above_hull_meV_per_atom": 281, "band_gap_eV": 2.28, "magnetic_order": "none"}, "notes_on_the_results": {"notes": ["Spin–orbit coupling doesn't change the gap in r²SCAN on this structure, and so is taken not to change HSE06's.", "The remaining notes are on the crystal's structure and ground state.", "Its volume ends 5% smaller than in the measured structure from which it began. The calculation leaves out thermal and zero-point expansion."]}, "run_times": {"this_property": ["HSE06 single point with band energies (52 atoms, 24 k-points, bands at 5 k-points): 45 s on 32 vCPUs (AMD EPYC).", "r²SCAN single point, 2 runs (52 atoms): 8 s (24 k-points) and 25 s (96 k-points) on 16 vCPUs (AMD EPYC).", "r²SCAN single point with band energies, 2 runs (52 atoms, 24 k-points): 16 s (bands at 60 k-points) and 29 s (bands at 108 k-points) on 16 vCPUs (AMD EPYC).", "r²SCAN+SOC single point with band energies (52 atoms, 24 k-points, with a search for the band edges over many further k-points): 35 s on 16 vCPUs (AMD EPYC).", "Together these used 54 vCPU-minutes.", "Of these, the runs added for a study of the band edges with spin–orbit coupling (methods run: r²SCAN, r²SCAN+SOC) used 30 vCPU-minutes.", "A calculation may also rest on runs that weren't added for it."]}}